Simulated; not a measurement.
{"formula": "K3Tl2AgCl6", "space_group": "C2/m", "property": "orbital make-up of the electronic states", "method": {"name": "r²SCAN+rVV10, with Löwdin's projections of the states", "program": "our DFT code", "known_error": "In our tests on 61 crystals, our DFT code and VASP agreed within 0.05 eV on a centre and 1 point on a share nine times in ten, but another choice of orbitals often changes a share by 10 to 60% of itself, and typically moves a centre by 0.1 eV, or by 0.3 for an early metal's d and 0.7 for a metal's p."}, "notes": ["Our DFT code projects the states on free atoms' orbitals, made orthogonal by Löwdin's method, and our own script averages over energy, so counts and shares are approximate.", "A shell's centre is the mean energy of the middle 80% of its filled states, over all its element's atoms, and its marks are the means around their 10% and 90% points. Its count includes its share of the bonds, so a formally empty shell has one too.", "Energies are from the valence-band top, and states are counted down to −12 eV, or −17 for K 3p, Tl 6s, Tl 6p and Cl 3p. A shell may have gaps between its marks, so its centre is a mean and needn't be a level. Weight in a distant band can pull a mark far out, and the centre too.", "The shares of the highest filled and the lowest empty state are means over any states that are degenerate with them. Those within 0.3 eV can differ, since a flatter band nearby can outweigh that state.", "The rest of the states lies in shells that aren't named, such as most elements' outer s, or in no orbital, as between the atoms. Most metals' empty p shells aren't projected on, so their neighbours' counts and shares take in part of that weight.", "These states are calculated without spin–orbit coupling, which would split Tl 6p.", "The remaining notes are on the crystal's structure and ground state.", "r²SCAN+rVV10 puts Cu's and Ag's filled d levels too high, so such a compound's gap is typically 1 to 2 eV too narrow, and can close.", "With spin–orbit coupling a gap in r²SCAN+rVV10 is usually too narrow, so it needn't be nearer the real one than the gap without."], "values": {"filled_shells": {"K 3p": {"electrons_per_atom": 6.0, "centre_eV": -12.08, "lower_mark_eV": -12.2, "upper_mark_eV": -12.0}, "Tl 6s": {"electrons_per_atom": 1.9, "centre_eV": -3.05, "lower_mark_eV": -4.4, "upper_mark_eV": -0.2}, "Tl 6p": {"electrons_per_atom": 0.8, "centre_eV": null, "lower_mark_eV": null, "upper_mark_eV": -1.7}, "Ag 4d": {"electrons_per_atom": 10.0, "centre_eV": -1.23, "lower_mark_eV": -2.5, "upper_mark_eV": -0.1}, "Cl 3p": {"electrons_per_atom": 5.6, "centre_eV": -1.85, "lower_mark_eV": -2.9, "upper_mark_eV": -0.5}}, "shares_within_0.3_eV_of_the_valence_band_top_percent": {"Cl 3p": 52, "Ag 4d": 31, "Tl 6s": 15, "the rest": 2}, "shares_within_0.3_eV_of_the_conduction_band_bottom_percent": {"Tl 6p": 59, "Cl 3p": 6, "Tl 6s": 1, "the rest": 34}, "shares_of_the_highest_filled_state_percent": {"Ag 4d": 51, "Cl 3p": 46, "Tl 6s": 1, "the rest": 1}, "shares_of_the_lowest_empty_state_percent": {"Tl 6p": 59, "Cl 3p": 5, "the rest": 36}}, "structure": {"cell": {"a": 7.623, "b": 13.185, "c": 7.4, "beta": 110.04}, "sites": [["K", "2a", 0, 0, 0], ["K", "4g", 0, 0.3276, 0], ["Tl", "4h", 0, 0.1652, 0.5], ["Ag", "2d", 0, 0.5, 0.5], ["Cl", "4i", 0.282, 0, 0.7383], ["Cl", "8j", 0.2641, 0.1544, 0.255]], "relaxed_in": "r²SCAN+rVV10", "starting_structure": "a calculated one from the Alexandria database"}, "ground_state": {"method": "r²SCAN+rVV10", "program": "our DFT code", "energy_above_hull_meV_per_atom": 47, "magnetic_order": "none"}, "notes_on_the_results": {"notes": ["Part of Tl 6p lies far down, among the s bands, which pull its lower mark down to −14.1 eV, and can pull its centre too, which comes out at −4.53 eV, so neither is given as a value.", "The highest energy at which K 3p holds most of the states is −11.87 eV, and the next band begins 2.20 eV above that."]}, "run_times": {"this_property": ["Our DFT code, r²SCAN+rVV10 single point with density of states (12 atoms, 4×4×4 k-mesh, 648-point k-mesh for the density of states): 46 s on 16 vCPUs (Intel Xeon)."]}}